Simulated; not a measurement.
{"formula": "Sr2Cu2O5", "space_group": "Pbam", "property": "relaxed structure and formation energy", "method": {"name": "r²SCAN", "program": "dft", "known_error": "On oxides and halides in our tests, it missed measured formation enthalpies by 0.07 eV per atom and volumes by 1% on average. Its competing phases and elements may have used any of our builds. Put on one zero, their energies agreed within 0.13 meV per atom in nine of ten, but about one magnetic run in fifty ended in another state."}, "notes": ["A learned potential took the relaxation's first steps, and DFT finished it. No distortion of lower symmetry was looked for, except any that an order of spins or orbitals brings, so the crystal may be unstable against one.", "The hull is built from a list of measured and predicted phases of these elements, in the same method. Most of those were relaxed by a learned potential and then loosely by DFT, which in a few left the potential's cell as it was.", "In our tests the cohesive energies of 22 transition metals missed by 0.4 eV per atom on average, and a compound carries its elements' errors in proportion.", "The states at the Fermi level are averaged over about 0.1 eV.", "A label such as O1 counts that element's sites, in the structure's order.", "The formation energy is relative to fcc Sr (ferromagnetic in r²SCAN, unlike the real metal; the moments lower that metal by about 8 meV per Sr atom), fcc Cu and O₂ molecules."], "caution": "Some of these results are doubtful; see the notes after them.", "structure": {"cell": {"a": 5.481, "b": 10.898, "c": 3.695}, "sites": [["Sr", "4g", 0.2168, 0.1348, 0], ["Cu", "4h", 0.2436, 0.3783, 0.5], ["O", "2b", 0, 0, 0.5], ["O", "4g", 0.2022, 0.4027, 0], ["O", "4h", 0.0105, 0.732, 0.5]], "relaxed_in": "r²SCAN", "before_relaxation": {"source": "a calculated one from the Materials Project", "space_group": "Pbam", "cell": {"a": 5.475, "b": 10.891, "c": 3.711}, "sites": [["Sr", "4g", 0.2146, 0.1352, 0], ["Cu", "4h", 0.2421, 0.3785, 0.5], ["O", "2b", 0, 0, 0.5], ["O", "4g", 0.2017, 0.4021, 0], ["O", "4h", 0.0135, 0.7321, 0.5]]}}, "values": {"formation_energy_eV_per_atom": -1.764, "energy_above_hull_meV_per_atom": 55, "cohesive_energy_eV_per_atom": 4.61, "band_gap_eV": 0.0, "states_at_fermi_level_per_eV_per_atom": 0.24, "unenhanced_sommerfeld_coefficient_mJ_per_K2_per_mol_of_atoms": 0.55, "density_g_per_cm3": 5.75, "volume_Å3_per_atom": 12.26, "magnetic_order": "none", "dimensions_of_bonding": 3, "is_polar": false, "nearest_neighbours_Å": {"Cu–O": 1.84, "Sr–O": 2.57}, "neighbours": {"Sr": "10 O at 2.57 to 2.92 Å", "Cu": "5 O at 1.84 to 2.09 Å [CuO₅ square pyramid]", "O1": "2 Cu at 1.93 Å (180° apart) and 4 Sr at 2.64 Å", "O2": "2 Cu at 1.88 Å (159° apart) and 4 Sr at 2.57 to 2.92 Å", "O3": "2 Cu at 1.84 and 2.09 Å (171° apart) and 4 Sr (2 at 2.60 and 2 at 2.66 Å)"}, "shortest_distances_of_other_pairs_Å": {"Sr–Cu": 3.19, "Sr–Sr": 3.7, "Cu–Cu": 3.7}, "lowest_mixture_of_other_formulas": [{"formula": "SrCu2O4", "space_group": "I4_1/a", "share_of_atoms": 0.518, "formation_energy_eV_per_atom": -1.467, "structure_is_by_analogy": true}, {"formula": "Sr4Cu2O7", "space_group": "P2_1/c", "share_of_atoms": 0.481, "formation_energy_eV_per_atom": -2.198, "structure_is_from": "the Materials Project"}], "energy_above_that_mixture_meV_per_atom": 55}, "notes_on_the_results": {"notes": ["Through its 10 O, Sr shares faces with 5 Sr and 4 Cu, edges with 1 Sr and 4 Cu, and corners with 10 Sr. Through its 5 O, Cu shares faces with 4 Sr, edges with 4 Sr, and corners with 5 Cu (Cu–O–Cu 159 to 180°).", "Learned potentials relaxed some other structures of this formula and put them higher, and DFT didn't calculate them, so one may still be lower. The nearest is in space group Ima2, and is estimated to lie about 50 meV per atom higher.", "The relaxed crystal is itself among the listed phases, one from the Materials Project, and the Materials Project or the COD lists a sample in its space group.", "No lower state came from starting with parallel or opposed spins.", "It has no gap, as the valence and conduction bands overlap, by at least 0.34 eV.", "By the formula's charges, there are holes on its Cu or its anions, which r²SCAN may spread too far. So the real crystal may have moments or a gap, as most other salts with such holes do in our calculations."]}, "run_times": {"relaxation_and_ground_state": ["r²SCAN single point, 7 runs (18 atoms): from 11 s (80 k-points, light settings) to 30 s (80 k-points, spin-polarised, light settings) on 4 vCPUs (AMD EPYC), summing to 2.5 min.", "r²SCAN single point, 4 runs: from 9 s (18 atoms, 80 k-points, spin-polarised, light settings) to 17 s (36 atoms, 48 k-points, spin-polarised, light settings) on 16 vCPUs (AMD EPYC), summing to 52 s.", "r²SCAN relaxation (18 atoms, 180 k-points, 7 steps): 17 s on 16 vCPUs (AMD EPYC).", "r²SCAN single point with band energies, 3 runs (18 atoms, 216 k-points): from 8 s (bands at 21 k-points) to 29 s (bands at 591 k-points) on 16 vCPUs (AMD EPYC), summing to 51 s.", "Together these used 42 vCPU-minutes."]}}